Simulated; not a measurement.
{"formula": "Ca3YPd8", "space_group": "R3m", "property": "electric field gradients and quadrupole couplings", "method": {"name": "r²SCAN", "program": "our DFT code", "known_error": "In our tests on 74 crystals, 83 quadrupole couplings of various elements lay typically 10% from the measured ones, and within 25% four times in five, though small ones can be far off."}, "notes": ["The gradients are for atoms at rest. Vzz is the tensor's principal value of largest size. A coupling is the size of eQVzz/h, for the isotope's tabulated quadrupole moment Q (Stone, IAEA, INDC(NDS)-0833, 2021). A site's number counts its element's sites in the structure's order."], "caution": "Some of these results are doubtful; see the notes after them.", "structure": {"cell": {"a": 5.422, "c": 26.547}, "sites": [["Ca", "3a", 0, 0, 0], ["Ca", "3a", 0, 0, 0.1236], ["Ca", "3a", 0, 0, 0.4956], ["Y", "3a", 0, 0, 0.6222], ["Pd", "3a", 0, 0, 0.3103], ["Pd", "3a", 0, 0, 0.8103], ["Pd", "9b", 0.1658, 0.8342, 0.8947], ["Pd", "9b", 0.1676, 0.8324, 0.3925]], "relaxed_in": "r²SCAN", "starting_structure": "a calculated one from the Alexandria database"}, "values": {"sites": {"Ca1": {"Vzz_1e21_V_per_m2": 0.36, "asymmetry": 0.0, "Vzz_axis": "along c (towards a neighbouring Ca)", "isotope": "43Ca", "quadrupole_coupling_size_MHz": 0.36, "highest_NQR_line_MHz": 0.077}, "Ca2": {"Vzz_1e21_V_per_m2": -0.03}, "Ca3": {"Vzz_1e21_V_per_m2": -0.33, "asymmetry": 0.0, "Vzz_axis": "along c (towards a neighbouring Y)", "isotope": "43Ca", "quadrupole_coupling_size_MHz": 0.323, "highest_NQR_line_MHz": 0.069}, "Y": {"Vzz_1e21_V_per_m2": 0.02}, "Pd1": {"Vzz_1e21_V_per_m2": -10.7, "asymmetry": 0.0, "isotope": "105Pd", "quadrupole_coupling_size_MHz": 170, "highest_NQR_line_MHz": 51.0}, "Pd2": {"Vzz_1e21_V_per_m2": -10.8, "asymmetry": 0.0, "isotope": "105Pd", "quadrupole_coupling_size_MHz": 173, "highest_NQR_line_MHz": 51.9}, "Pd3": {"Vzz_1e21_V_per_m2": -11.0, "asymmetry": 0.04, "isotope": "105Pd", "quadrupole_coupling_size_MHz": 175, "highest_NQR_line_MHz": 52.6}, "Pd4": {"Vzz_1e21_V_per_m2": -10.7, "asymmetry": 0.06, "isotope": "105Pd", "quadrupole_coupling_size_MHz": 170, "highest_NQR_line_MHz": 51.1}}}, "ground_state": {"method": "r²SCAN", "program": "our DFT code", "energy_above_hull_meV_per_atom": 29, "magnetic_order": "none"}, "notes_on_the_results": {"notes": ["The gradient at Pd1, Pd2, Pd3 and Pd4 is what is left of large parts that cancel. In our repeats of gradients over 0.3 × 10²¹ V/m² that passed our other checks, our DFT code's and VASP's sizes differed by over a quarter at 3 of 36 sites of Pd and 12 of 55 of Pt.", "At Y, Pd1, Pd2, Pd3 and Pd4, a coarser mesh of k-points may change the gradient by up to a quarter, or by 0.04 × 10²¹ V/m² where it is small.", "At Ca2 the asymmetry comes out as 0.00, with Vzz along c (towards a neighbouring Ca), and 43Ca's coupling and highest NQR line as 0.027 and 0.006 MHz. Only Vzz is given as a value, and it shows only that the gradient is near zero, since in a metal so small a one may be mostly the k-mesh's noise.", "At Y the asymmetry comes out as 0.00. Only Vzz is given as a value, and it shows only that the gradient is near zero, since in a metal so small a one may be mostly the k-mesh's noise."]}, "run_times": {"this_property": ["Our DFT code, r²SCAN single point with electric field gradients (12 atoms, 864 k-points): 28 s on 16 vCPUs (AMD EPYC).", "Our DFT code, r²SCAN single point with electric field gradients (12 atoms, 500 k-points): 25 s on 4 vCPUs (AMD EPYC).", "Together these used 9.1 vCPU-minutes."]}}